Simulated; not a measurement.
{"subject": "A step of wet etching: the In–As bond of InCl₂(H₂O)–AsH₂, attacked in water by H₃O⁺ (hydrolysis), with 3 further water molecules", "context": "The cluster is a free molecule that stands for one site of InAs, with no lattice to hold it. A metal starts with at most four neighbours here, fewer than it has in many solids, and so may react far more easily than its film. Its levels include its uptake of water, which is taken to be fast, so they aren't like for like with a nonmetal's. It can take up only the case's own few waters, which it shares with any second metal, so it may still have too few. The etchant is met in acid baths. Clusters and etchants are crossed systematically, so this needn't be a workable etch, and one step's rate isn't a film's etch rate.", "cluster_smiles": "[OH2]->[In:1]([Cl])([Cl])[AsH2:2]", "etchant_smiles": "[OH3+:3]", "numbered_atoms": "1 is the centre, 2 leaves it, and 3 or an atom like it attacks. Protons on N, O, S and halogens are free to move, so the names are of the starting forms.", "total_charge": 1, "method": {"search": "A learned potential (OrbMol-v2), with a correction for the solvent that we fitted to DFT, searched at random for the complexes, intermediates and saddles, with protons passing directly or by way of the other molecules. It kept only paths on which the named etchant breaks the named bond, though a water may bind the centre too, and which leave the cluster's other bonds whole. So an attack by another of the molecules, on another bond or on a capping group may be faster. Most of that search ran on a quicker network that we taught to copy the potential, which then refined the lowest. A second search tried more of the waters on each metal, and other ways of sharing them and their protons, at the minima and saddles of the likelier paths, and a third did so again at those that then seemed to decide the barrier. DFT converged those that seemed clearly lower, and ωB97M-V chose among them. B3LYP-D4 binds each of a metal's ligands about 10 kJ/mol more weakly than ωB97M-V. That, and its liking for H₃O⁺, were then allowed for in choosing those forms, the paths and the side wells. All structures are closed shells, so no path by way of radicals, or of the solid's own electrons and holes, was searched.", "structures_and_vibrations": "B3LYP-D4 in PySCF, in a C-PCM continuum of water with SMD's radii (but at least 2 Å for metals), then converged the lowest candidates, followed each saddle downhill to both its ends by relaxations in short steps, and gave the vibrations, by differences of its forces. Its basis is def2-SVP on H to F, and def2-TZVP on heavier atoms without the main groups' f functions, with diffuse functions on N, chalcogens and halogens. Every structure, vibration and energy here is from DFT or beyond. ", "energies": "Final energies are single points by PySCF, in the def2-TZVPD basis with density fitting, in SMD's continuum of water at 25 °C, with SMD18's radii for Br and I and at least 2 Å for each metal. Elements past Kr have def2's scalar-relativistic core potentials, and there is no other relativity, no spin–orbit coupling and no counterpoise correction. The second continuum is C-PCM, with 1.2 times the van der Waals radii (1.32 Å for H, and at least 2.4 Å for metals) and no surface tensions. The values in a vacuum are on the same structures. There most ions with two or more negative charges don't bind their last electrons, which only the basis holds in. CCSD(T) is a composite estimate of its basis limit in a vacuum, with ωB97M-V's solvation energy added: Hartree–Fock in quadruple zeta, MP2's correlation extrapolated from triple and quadruple zeta (both by PySCF), and Psi4's DLPNO-CCSD(T) less its local MP2 in triple zeta, with its normal cut-offs, but for a tight one on pairs and looser ones on triples. The bases are jun-cc-pV(n+d)Z for H, B to F and Al to Cl, cc-pwCVnZ for the d block, and aug-cc-pwCVnZ less its highest diffuse shell for the heavier p block, with core potentials from Cu on. The d block's outer cores and the heavier p block's d shells are correlated, and other cores are frozen. On 14 small reactions of ours, the local approximation was 0.014 eV (0.6% of their mean size) from canonical CCSD(T) on average, and at most 0.04 eV (3%), and bound every complex a little too weakly.", "charges_and_bond_orders": "Charges, Wiberg's bond orders (both in intrinsic atomic orbitals) and frontier levels are ωB97M-V's in SMD. Atoms are numbered by their lines in that point's own structure, and angles are in degrees.", "free_energies": "A free energy adds to each method's energy the zero-point and thermal terms of a rigid rotor and harmonic oscillator, with Grimme's free-rotor entropy for soft modes, at 1 mol/L. Each state is the lowest arrangement that was found for it, with no symmetry number or entropy of conformers, so values are for one bond. Changes of conformer and of hydrogen bonds, the moves of protons away from an intermediate's centre or within the reactants' and products' complexes, and a metal's uptake of water are all taken to be fast.", "barriers_and_rates": "The barrier is the largest rise in free energy along the path, from the separate reactants, their complex, or any intermediate that is reached before that rise's top. B3LYP-D4, with estimated thermal terms, judges which minima off the path are so reached. But where such a minimum seemed deep enough to raise the barrier, and its way in lay within about 30 kJ/mol of that top, ωB97M-V at 25 °C settles it for all methods. Every method's barrier is along the path that is lowest by ωB97M-V, which needn't be its own lowest. Rates are Eyring's, with no tunnelling or recrossing. The continuum is that of pure water at 25 °C at every temperature, which is a rough stand-in for a hot or concentrated bath, and its own entropy is counted in the energy. Bringing molecules together costs a gas's entropy here, so a barrier from the separate reactants probably grows too fast with temperature, by roughly 15 kJ/mol in 100 K, and these rates give no reliable activation energy."}, "known_errors": "These calculations missed their check against measurements, in every method. On 31 measured rates of molecules in water, ωB97M-V's barriers are 13 kJ/mol (17%) off on average, which is over a hundredfold in rate. It orders 49 of 53 clearly different pairs of molecules' rates rightly, but its differences are about as far off as the measured ones are large. Against 19 etch rates of Si, Ge and their compounds, each taken as one site's barrier, it's 27 kJ/mol (30%) off, and orders only 16 of 21 clear pairs rightly, so it doesn't predict selectivities. Its 22 activation energies are 30 kJ/mol (51%) too low on average. No molecule tested an oxidation, fluoride's attack on Si, or any bond of Si or Ge but Si–O, and nothing tested HfO₂, ZrO₂, a low-k film or any III–V compound but AlN. For metals, ωB97M-V's barriers are 15 kJ/mol (29%) too low on average for eight exchanges on dissolved Al and Ga. Against nine etch rates of metals' oxides they are 44 (54%) too low, and order only 8 of 14 clear pairs rightly. Water's own path also runs in such a bath, so a barrier above water's doesn't mean that this etchant slows the step. In our own tests, three new searches in place of the one, with an earlier and less thorough way of following them up, moved 102 barriers by 4 kJ/mol (6%) on average, 13 of them by over 10, and by at most 26. Converging and vibrating the structures again in a triple-zeta basis on every atom moved 21 smaller cases' barriers by 1.2 kJ/mol (1.4%) on average, and by at most 4. The forces leave out the grid's response. Adding it, on a finer grid, moved 34 structures' free energies by 0.3 kJ/mol on average (0.4% of a typical barrier), and by at most 3.", "separate_reactants": {"about": "The zero of every level is the cluster alone at 1 mol/L, and the etchant together with its waters at 1 mol/L, each in the continuum. Its metal has taken up no more water there, so the other levels include any that it then binds.", "cluster": {"centre": "In2", "centre's_charge": 1.06, "centre's_neighbours": [{"atoms": "In2–As5", "group": "AsH₂, which leaves", "length_ang": 2.589, "bond_order": 0.97, "charge": -0.1}, {"atoms": "In2–O1", "group": "OH₂", "length_ang": 2.302, "bond_order": 0.25, "charge": -0.72, "hydrogen_bonds_accepted": 0, "angle_from_the_leaving_atom": 106}, {"atoms": "In2–Cl3", "group": "Cl", "length_ang": 2.446, "bond_order": 0.67, "charge": -0.55, "hydrogen_bonds_accepted": 0, "angle_from_the_leaving_atom": 126}, {"atoms": "In2–Cl4", "group": "Cl", "length_ang": 2.449, "bond_order": 0.67, "charge": -0.55, "hydrogen_bonds_accepted": 0, "angle_from_the_leaving_atom": 123}], "highest_filled_eV": -9.009, "lowest_empty_eV": 0.092}, "etchant_with_its_waters": {"molecules": "H₃O⁺ + 3 H₂O", "highest_filled_eV": -12.24, "imaginary_modes_counted_as_real_per_cm": ["30i"]}}, "mechanism": "hydrolysis, in which the metal's uptake of water isn't counted as a step of its own", "lowest_path_found": [{"point": "the reactants' complex", "molecules": "AsInH₄OCl₂ + H₃O⁺ + 3 H₂O", "free_energy_at_25_C_kJ_per_mol": {"ωB97M-V": 30.4, "PBE0-D3(BJ)": 23.8, "r²SCAN-D4": 26.3, "LC-ωPBE-D3(BJ)": 30.2, "ωB97M-V in C-PCM": 46.7}, "energy_without_thermal_terms_by_ωB97M-V_kJ_per_mol": -46.8, "centre": "In2", "centre's_charge": 1.03, "centre's_neighbours": [{"atoms": "In2–As5", "group": "AsH₂, which leaves", "length_ang": 2.589, "bond_order": 0.96, "charge": -0.1}, {"atoms": "In2–Cl3", "group": "Cl", "length_ang": 2.438, "bond_order": 0.7, "charge": -0.53, "hydrogen_bonds_accepted": 0, "angle_from_the_leaving_atom": 128}, {"atoms": "In2–Cl4", "group": "Cl", "length_ang": 2.489, "bond_order": 0.61, "charge": -0.53, "hydrogen_bonds_accepted": 1, "angle_from_the_leaving_atom": 120}, {"atoms": "In2–O7", "group": "OH₂", "length_ang": 2.26, "bond_order": 0.29, "charge": -0.74, "hydrogen_bonds_accepted": 0, "angle_from_the_leaving_atom": 108}]}, {"point": "saddle 1", "what": "Between the two ends of its descents, H10 moves from O1 to As5 and H22 moves from O9 to O1.", "unstable_mode_per_cm": "974i", "that_mode_mostly_changes": ["O1–H10", "As5–H10"], "free_energy_at_25_C_kJ_per_mol": {"ωB97M-V": 72.0, "PBE0-D3(BJ)": 64.8, "r²SCAN-D4": 60.9, "LC-ωPBE-D3(BJ)": 56.6, "ωB97M-V in C-PCM": 78.1}, "energy_without_thermal_terms_by_ωB97M-V_kJ_per_mol": 13.9, "centre": "In2", "centre's_charge": 1.13, "centre's_neighbours": [{"atoms": "In2–As5", "group": "AsH₃, which leaves", "length_ang": 2.588, "bond_order": 0.79, "charge": 0.12}, {"atoms": "In2–Cl3", "group": "Cl", "length_ang": 2.422, "bond_order": 0.71, "charge": -0.52, "hydrogen_bonds_accepted": 0, "angle_from_the_leaving_atom": 129}, {"atoms": "In2–Cl4", "group": "Cl", "length_ang": 2.453, "bond_order": 0.65, "charge": -0.52, "hydrogen_bonds_accepted": 1, "angle_from_the_leaving_atom": 121}, {"atoms": "In2–O6", "group": "OH₂", "length_ang": 2.327, "bond_order": 0.25, "charge": -0.74, "hydrogen_bonds_accepted": 0, "angle_from_the_leaving_atom": 92}, {"atoms": "In2–O7", "group": "OH₂", "length_ang": 2.405, "bond_order": 0.21, "charge": -0.72, "hydrogen_bonds_accepted": 0, "angle_from_the_leaving_atom": 91}], "other_changing_bonds": [{"atoms": "O1–H10", "length_ang": 1.345, "bond_order": 0.3}, {"atoms": "As5–H10", "length_ang": 1.691, "bond_order": 0.62}]}, {"point": "intermediate 1", "what": "an intermediate with the bond whole, and no new group other than water on the metal", "molecules": "AsInH₉O₃Cl₂⁺ + 2 H₂O", "free_energy_at_25_C_kJ_per_mol": {"ωB97M-V": 14.0, "PBE0-D3(BJ)": 30.2, "r²SCAN-D4": 18.8, "LC-ωPBE-D3(BJ)": 4.9, "ωB97M-V in C-PCM": 22.6}, "energy_without_thermal_terms_by_ωB97M-V_kJ_per_mol": -54.7, "centre": "In2", "centre's_charge": 1.21, "centre's_neighbours": [{"atoms": "In2–As5", "group": "AsH₃, which leaves", "length_ang": 2.721, "bond_order": 0.56, "charge": 0.32}, {"atoms": "In2–O1", "group": "OH₂", "length_ang": 2.287, "bond_order": 0.27, "charge": -0.73, "hydrogen_bonds_accepted": 0, "angle_from_the_leaving_atom": 164}, {"atoms": "In2–Cl3", "group": "Cl", "length_ang": 2.477, "bond_order": 0.64, "charge": -0.56, "hydrogen_bonds_accepted": 0, "angle_from_the_leaving_atom": 100}, {"atoms": "In2–Cl4", "group": "Cl", "length_ang": 2.476, "bond_order": 0.64, "charge": -0.56, "hydrogen_bonds_accepted": 0, "angle_from_the_leaving_atom": 100}, {"atoms": "In2–O7", "group": "OH₂", "length_ang": 2.294, "bond_order": 0.27, "charge": -0.75, "hydrogen_bonds_accepted": 0, "angle_from_the_leaving_atom": 86}, {"atoms": "In2–O9", "group": "OH₂", "length_ang": 2.312, "bond_order": 0.25, "charge": -0.73, "hydrogen_bonds_accepted": 0, "angle_from_the_leaving_atom": 85}]}, {"point": "saddle 2", "what": "Between the two ends of its descents, In2–As5 breaks.", "unstable_mode_per_cm": "5i", "that_mode_mostly_changes": ["In2–As5"], "free_energy_at_25_C_kJ_per_mol": {"ωB97M-V": 34.4, "PBE0-D3(BJ)": 53.4, "r²SCAN-D4": 41.2, "LC-ωPBE-D3(BJ)": 31.5, "ωB97M-V in C-PCM": 45.1}, "energy_without_thermal_terms_by_ωB97M-V_kJ_per_mol": -30.8, "centre": "In2", "centre's_charge": 1.35, "centre's_neighbours": [{"atoms": "In2–As5", "group": "AsH₃, which leaves", "length_ang": 3.95, "bond_order": 0.06, "charge": 0.12}, {"atoms": "In2–O1", "group": "OH₂", "length_ang": 2.175, "bond_order": 0.35, "charge": -0.73, "hydrogen_bonds_accepted": 0, "angle_from_the_leaving_atom": 65}, {"atoms": "In2–Cl3", "group": "Cl", "length_ang": 2.404, "bond_order": 0.73, "charge": -0.5, "hydrogen_bonds_accepted": 0, "angle_from_the_leaving_atom": 75}, {"atoms": "In2–Cl4", "group": "Cl", "length_ang": 2.395, "bond_order": 0.74, "charge": -0.5, "hydrogen_bonds_accepted": 0, "angle_from_the_leaving_atom": 169}, {"atoms": "In2–O7", "group": "OH₂", "length_ang": 2.26, "bond_order": 0.29, "charge": -0.73, "hydrogen_bonds_accepted": 0, "angle_from_the_leaving_atom": 86}, {"atoms": "In2–O9", "group": "OH₂", "length_ang": 2.259, "bond_order": 0.29, "charge": -0.72, "hydrogen_bonds_accepted": 0, "angle_from_the_leaving_atom": 79}], "other_imaginary_modes_counted_as_real_per_cm": ["53i"]}, {"point": "the products' complex", "molecules": "InH₈O₄Cl₂⁺ + AsH₃ + H₂O", "free_energy_at_25_C_kJ_per_mol": {"ωB97M-V": 14.0, "PBE0-D3(BJ)": 38.1, "r²SCAN-D4": 20.3, "LC-ωPBE-D3(BJ)": 12.7, "ωB97M-V in C-PCM": 15.5}, "energy_without_thermal_terms_by_ωB97M-V_kJ_per_mol": -43.3, "centre": "In2", "centre's_charge": 1.36, "centre's_neighbours": [{"atoms": "In2–As5", "group": "AsH₃, which leaves", "length_ang": 4.575, "bond_order": 0, "charge": 0.13}, {"atoms": "In2–O1", "group": "OH₂", "length_ang": 2.268, "bond_order": 0.28, "charge": -0.73, "hydrogen_bonds_accepted": 0}, {"atoms": "In2–Cl3", "group": "Cl", "length_ang": 2.444, "bond_order": 0.68, "charge": -0.54, "hydrogen_bonds_accepted": 0}, {"atoms": "In2–Cl4", "group": "Cl", "length_ang": 2.442, "bond_order": 0.69, "charge": -0.54, "hydrogen_bonds_accepted": 0}, {"atoms": "In2–O7", "group": "OH₂", "length_ang": 2.264, "bond_order": 0.28, "charge": -0.71, "hydrogen_bonds_accepted": 0}, {"atoms": "In2–O8", "group": "OH₂", "length_ang": 2.26, "bond_order": 0.28, "charge": -0.72, "hydrogen_bonds_accepted": 0}, {"atoms": "In2–O9", "group": "OH₂", "length_ang": 2.275, "bond_order": 0.27, "charge": -0.71, "hydrogen_bonds_accepted": 0}], "imaginary_modes_counted_as_real_per_cm": ["18i"]}], "barrier": {"at_25_C_kJ_per_mol": {"ωB97M-V": 72.0, "PBE0-D3(BJ)": 64.8, "r²SCAN-D4": 60.9, "LC-ωPBE-D3(BJ)": 56.6, "ωB97M-V in C-PCM": 78.1}, "range_over_the_methods_kJ_per_mol": 21.5, "that_range_as_percent_of_ωB97M-V's_barrier": 30, "by_ωB97M-V_it_runs": "from the separate reactants to saddle 1", "its_parts_by_ωB97M-V_kJ_per_mol": {"energy_in_a_vacuum": -4.3, "the_continuum": 18.2, "zero_point_energy": -1.1, "thermal_enthalpy": -3.0, "minus_T_times_entropy": 62.3}, "the_same_rise_by_the_structures'_B3LYP-D4_kJ_per_mol": 69.0}, "rates": [{"celsius": 25, "barrier_by_ωB97M-V_kJ_per_mol": 72.0, "log10_of_the_rate_per_second_with_1_mol_per_L_of_etchant": {"ωB97M-V": 0.2, "PBE0-D3(BJ)": 1.4, "r²SCAN-D4": 2.1, "LC-ωPBE-D3(BJ)": 2.9, "ωB97M-V in C-PCM": -0.9}}, {"celsius": 80, "barrier_by_ωB97M-V_kJ_per_mol": 83.0, "log10_of_the_rate_per_second_with_1_mol_per_L_of_etchant": {"ωB97M-V": 0.6, "PBE0-D3(BJ)": 1.7, "r²SCAN-D4": 2.2, "LC-ωPBE-D3(BJ)": 2.9, "ωB97M-V in C-PCM": -0.3}}, {"celsius": 160, "barrier_by_ωB97M-V_kJ_per_mol": 98.7, "log10_of_the_rate_per_second_with_1_mol_per_L_of_etchant": {"ωB97M-V": 1.1, "PBE0-D3(BJ)": 1.9, "r²SCAN-D4": 2.4, "LC-ωPBE-D3(BJ)": 2.9, "ωB97M-V in C-PCM": 0.3}}], "net_reaction": {"about": "That bond's reaction with the neutral reagent, between separate molecules in the continuum with no explicit water, each at 1 mol/L but for water, which is pure. Against eight measured equilibria, ωB97M-V's net reactions are 28 kJ/mol (109%) too favourable for the four in which HF replaces a borate's OH, and 6 (47%) off on average for the rest.", "smiles": "O + [OH2]->[In]([Cl])([Cl])[AsH2] >> [AsH3] + [OH][In](<-[OH2])([Cl])[Cl]", "free_energy_at_25_C_kJ_per_mol": {"ωB97M-V": 50.2, "PBE0-D3(BJ)": 61.7, "r²SCAN-D4": 51.1, "LC-ωPBE-D3(BJ)": 44.6, "CCSD(T)": 49.0, "ωB97M-V in C-PCM": 50.7}, "energy_without_thermal_terms_by_ωB97M-V_kJ_per_mol": 70.6}, "starts_in_the_search": 10565, "doubts": ["Some of these results are doubtful; see the notes after them."], "series": ["InCl₂(H₂O) bound to an element of group V, in which what changes is the group that leaves", "InCl₂(H₂O)–AsH₂ with each etchant"], "structures_ang": {"the separate cluster": ["O -0.524 0.337 1.887", "In -0.315 -0.318 -0.310", "Cl -2.644 0.246 -0.800", "Cl -0.391 -2.733 0.087", "As 1.775 0.906 -1.223", "H 0.308 0.276 2.389", "H -1.181 -0.153 2.412", "H 0.927 1.670 -2.238", "H 2.046 -0.232 -2.205"], "the reactants' complex": ["O 1.964 -0.294 -1.608", "In 0.397 1.587 1.347", "Cl -0.498 3.442 2.651", "Cl 0.741 2.644 -0.879", "As 2.018 -0.267 2.147", "O -0.326 -1.405 -1.523", "O -1.599 0.612 0.934", "O -0.845 -2.035 0.959", "O -1.920 0.662 -1.793", "H 2.499 -0.525 -0.830", "H 1.752 0.655 -1.487", "H 3.150 0.291 1.288", "H 2.443 0.540 3.369", "H -2.740 0.595 -2.309", "H 0.625 -0.992 -1.542", "H -0.969 -0.643 -1.698", "H -1.869 0.710 -0.013", "H -1.473 -0.361 1.051", "H -0.041 -2.092 1.506", "H -1.361 -2.836 1.146", "H -0.507 -1.720 -0.577", "H -1.442 1.435 -2.139"], "saddle 1": ["O -0.359 -0.873 -2.981", "In 1.196 -0.150 1.391", "Cl 3.488 0.034 2.154", "Cl -0.155 1.592 2.466", "As 0.129 -1.910 -0.178", "O 1.737 1.254 -0.385", "O 0.833 -1.564 3.302", "O -2.291 1.465 -0.005", "O -0.434 1.564 -1.951", "H -0.169 -1.429 -1.771", "H -1.237 -1.150 -3.295", "H -1.107 -2.369 0.545", "H 0.995 -3.133 -0.049", "H -0.533 2.370 -2.482", "H -1.173 1.570 -1.283", "H 2.089 2.122 -0.129", "H 1.030 -1.160 4.164", "H -0.093 -1.855 3.364", "H -2.722 0.596 0.024", "H -1.746 1.498 0.806", "H 0.962 1.436 -0.985", "H -0.442 0.093 -2.723"], "intermediate 1": ["O -0.302 -0.811 -2.284", "In 0.696 0.770 -0.966", "Cl 0.318 2.422 -2.774", "Cl 2.963 0.003 -1.598", "As 1.307 2.463 1.074", "O -0.108 -3.093 -0.842", "O 0.642 -0.883 0.623", "O -1.347 0.122 2.238", "O -1.501 1.077 -0.314", "H 0.077 -0.880 -3.176", "H -0.252 -1.719 -1.887", "H 2.503 3.350 0.875", "H 1.620 1.820 2.395", "H -0.920 -3.586 -0.640", "H 0.251 3.457 1.463", "H 0.556 -3.764 -1.066", "H -0.038 -0.663 1.303", "H 0.380 -1.753 0.237", "H -2.035 -0.418 2.658", "H -1.071 0.763 2.913", "H -1.617 0.763 0.618", "H -2.123 0.559 -0.851"], "saddle 2": ["O -0.160 -1.345 0.374", "In -1.269 -0.531 -1.311", "Cl -1.716 1.584 -2.362", "Cl -2.327 -2.426 -2.323", "As 0.927 2.081 0.679", "O 2.413 -1.045 -0.349", "O -2.853 -0.161 0.258", "O -1.298 -0.072 2.455", "O 0.700 -0.722 -2.403", "H -0.423 -0.946 1.244", "H 0.827 -1.267 0.278", "H 1.526 3.484 0.665", "H 1.466 1.742 -0.704", "H 2.840 -0.244 -0.002", "H 2.135 1.480 1.392", "H 3.074 -1.753 -0.292", "H -3.426 0.605 0.089", "H -2.453 -0.028 1.158", "H -1.504 -0.429 3.334", "H -0.855 0.781 2.602", "H 0.907 0.014 -3.004", "H 1.468 -0.801 -1.777"], "the products' complex": ["O 0.073 -1.294 2.050", "In 0.723 0.719 1.233", "Cl 1.034 2.921 0.218", "Cl 2.596 0.639 2.799", "As 0.613 0.778 -3.340", "O -1.576 -2.199 0.107", "O 1.730 -0.469 -0.409", "O -1.135 0.465 -0.028", "O -0.735 1.518 2.786", "H -1.223 -2.764 -0.600", "H -0.497 -1.798 1.413", "H 0.367 0.097 -4.678", "H 1.283 2.001 -3.943", "H -2.450 -2.562 0.323", "H -0.766 1.420 -3.279", "H 0.810 -1.882 2.286", "H 1.442 -0.177 -1.309", "H 2.702 -0.417 -0.417", "H -1.020 0.797 -0.935", "H -1.403 -0.486 -0.116", "H -1.001 0.848 3.441", "H -1.566 1.845 2.400"]}, "notes_on_the_results": {"doubts": ["For saddle 2: the surface is so flat that the vibrations don't confirm it as a saddle."]}, "run_times": ["search by a learned potential (OrbMol-v2) plus a model of solvation, 5 runs (13 to 22 atoms): 116 to 1,649 s each on 16 vCPUs (AMD EPYC, Intel Xeon).", "convergence of saddles, with the descents to their ends, by B3LYP-D4 in C-PCM water, in PySCF, 3 runs (22 atoms): 773 to 1,050 s each on 8 vCPUs (AMD EPYC, Intel Xeon).", "relaxation of the lowest candidates by B3LYP-D4 in C-PCM water, in PySCF, 3 runs (22 atoms): 395 to 471 s each on 8 vCPUs (AMD EPYC, Intel Xeon).", "vibrations by B3LYP-D4 in C-PCM water, in PySCF, 6 runs (22 atoms): 660 to 884 s each on 16 vCPUs (AMD EPYC, Intel Xeon).", "def2-TZVPD single points in PySCF, in four functionals in SMD water, and in ωB97M-V also in C-PCM and a vacuum, 11 runs (3 to 22 atoms): 18 to 888 s each on 4 vCPUs (AMD EPYC, Intel Xeon).", "search by a learned potential (OrbMol-v2) plus a model of solvation, 4 runs (3 to 9 atoms): 10 to 188 s each on 4 vCPUs (AMD EPYC).", "relaxation of the lowest candidates by B3LYP-D4 in C-PCM water, in PySCF, 5 runs (3 to 13 atoms): 17 to 174 s each on 4 vCPUs (AMD EPYC, Intel Xeon).", "vibrations by B3LYP-D4 in C-PCM water, in PySCF, 5 runs (3 to 13 atoms): 7 to 259 s each on 4 vCPUs (AMD EPYC, Intel Xeon)."]}